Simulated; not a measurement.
{"subject": "Segregation of P in place of Sc to the coincidence interface of Al3Sc(111) with N-terminated WC-type TaN(0001)", "series": ["Guests in place of Sc at the coincidence interface of Al3Sc(111) with N-terminated WC-type TaN(0001), in which the guest changes", "P in place of Sc at the interfaces of Al3Sc (L12), in which the other material or the faces that meet changes"], "method": "Plane-wave PAW r²SCAN, at a cutoff of 510 eV, with no spin–orbit coupling, zero-point energy or entropy. The periodic cell has 156 sites and one guest for every 0.87 nm² of the interface, 10.0 Å from its images. Its size is fixed, and its second interface, whose atoms are held, is 13.1 Å away across the Al3Sc. The learned potential PET-MAD proposed forms at the interface from 24 starts. r²SCAN relaxed 4 of those forms, mostly the likeliest to be lowest. The perfect crystal, in a cell of 108 sites, was searched likewise. Throughout, the perfect crystal included, the guest replaces one Sc atom. It may prefer another sort of site, which isn't compared here. A guest beside a vacancy wasn't tried, and a large one may lie lower there. Nor was it tried on the sites of the TaN or inside that, where it may lie lower. Relaxations ran to 0.015 eV/Å, looser than the program's default, on 4 k-points with a Gaussian smearing of 0.25 eV. Each energy is a single point on 28 k-points, at a smearing of 0.15 eV, with a search for lower electronic states, extrapolated to no smearing. In those the program solves a few k-points and interpolates to the rest, which isn't its default, and the search's trials take a coarser mesh. The other cells' meshes are about as dense. The other methods are such single points on r²SCAN's lowest structures, scaled to their own volume of Al3Sc: PBEsol (480 eV, lengths × 0.9961) and RPBE (480 eV, lengths × 1.0128). Neighbours are an element's atoms up to 1.25 times as far as its nearest. A Bader charge is left out where the program warned that the basins are ill-defined. A segregation energy is a form's energy less that of the guest's lowest form in the perfect crystal, so a negative one means that the interface binds it. Whether the guest would dissolve or precipitate isn't tested.", "known_errors": "In our tests on 6 cases at interfaces, twice the area moved the lowest segregation energy by 0.04 eV on average (8% of the mean size, and at most 0.11 eV), and the change in the work of separation by 0.07 eV on average (8% of the mean size, and at most 0.18 eV). Harder searches on other potentials found a form over 0.05 eV lower, in the bulk or at the interface, in none of 20 random cases, and on the faces in 4 of 20. None of those tests had a compound wire or SiO2. ", "lab_check": "Too few measurements could be compared to pass or fail our segregation energies at interfaces. Against the only one, a loosely measured enthalpy at Al's interface with Al₂O₃, r²SCAN bound the guest too weakly, by 57% of the measured size.", "clean_interface": {"method": "r²SCAN", "surface_cells_of_wire_and_partner": [1, 4], "angle_between_their_shortest_lattice_vectors_deg": 0.0, "wire_strain_percent": 0, "partner_principal_strains_percent": [-1.6, -1.6], "wire_thickness_A": 13.1, "partner_thickness_A": 9.9, "wire_atoms_in_a_full_layer": 12, "wire_atoms_added_at_the_interface": 0, "wires_outer_layers": [{"atoms": 12, "spacing_from_the_partners_first_layer_A": 1.2}], "pairs_across_the_interface": {"Al-N": {"shortest_A": 2.01, "within_2.3_A": {"pairs_per_nm2": 31.1, "mean_A": 2.02}}, "Al-Ta": {"shortest_A": 3.06, "within_3.49_A": {"pairs_per_nm2": 31.1, "mean_A": 3.08}}, "Sc-N": {"shortest_A": 2.17, "within_2.89_A": {"pairs_per_nm2": 10.4, "mean_A": 2.17}}, "Sc-Ta": {"shortest_A": 3.2, "within_4.08_A": {"pairs_per_nm2": 10.4, "mean_A": 3.2}}}, "work_of_separation_J_m2": 5.52, "work_of_parting_one_layer_within_the_wire_J_m2": 2.63, "found_by": "learned potentials' searches over translations and the number of the wire's formula units, with the lowest forms relaxed in r²SCAN. The orientation and termination were chosen, and the interface was kept sharp."}, "in_the_perfect_crystal": [{"form": "in place of Sc", "r²SCAN": {"site_without_the_guest": {"neighbours": "12 Al at a mean 2.89 Å", "Voronoi_volume_A3": 17.1}, "guest_off_that_site_A": 1.06, "guest_to_neighbours_A": {"Al": [2.38, 2.38, 2.38, 2.38], "Sc": [2.99]}, "guest_Voronoi_volume_A3": 16.3, "largest_move_of_the_host_A": 0.13, "guest_Bader_charge_e": -2.54}}], "at_the_interface": [{"form": "in place of Sc, 2.3 Å from the plane (the roomiest site)", "such_places_per_nm2": 3.46, "r²SCAN": {"site_without_the_guest": {"neighbours": "12 Al at a mean 2.90 Å and 6 N at a mean 4.41 Å", "Voronoi_volume_A3": 17.2}, "guest_off_that_site_A": 0.66, "guest_to_neighbours_A": {"Al": [2.47, 2.47, 2.47, 2.87, 2.87, 2.87, 2.87, 2.87, 2.88], "N": [3.33, 3.33, 3.33]}, "guest_Voronoi_volume_A3": 16.2, "largest_move_of_the_host_A": 0.09, "guest_Bader_charge_e": -1.98, "segregation_energy_eV": -0.7}}, {"form": "in place of Sc, 1.6 Å from the plane (the tightest site)", "such_places_per_nm2": 3.46, "r²SCAN": {"site_without_the_guest": {"neighbours": "3 N at a mean 2.17 Å and 9 Al at a mean 2.86 Å", "Voronoi_volume_A3": 13.4}, "guest_off_that_site_A": 0.98, "guest_to_neighbours_A": {"Al": [2.29, 2.3, 2.51, 2.62, 2.65], "N": [2.65, 3.0, 3.03], "Sc": [3.12]}, "guest_Voronoi_volume_A3": 14.4, "largest_move_of_the_host_A": 0.27, "guest_Bader_charge_e": -2.32, "segregation_energy_eV": -0.14}}], "lowest_form": {"segregation_energy_eV": {"r²SCAN": -0.7, "PBEsol": -0.72, "RPBE": -0.6}, "agreement": "The methods agree on the sign. In r²SCAN, PBEsol and RPBE the interface binds the guest. They span 0.12 eV, or 17% of the largest."}, "cohesion": {"method": "The cell is parted between its two materials by 13 Å of vacuum, with a dipole correction, and relaxed. The change in the work of separation is the guest's energy on the faces less that in its lowest form at the interface (Rice and Wang's measure), so a positive one strengthens it and a negative one embrittles it. This is ideal brittle parting, with no plasticity, and it matters only as far as the guest gathers there. r²SCAN relaxed 3 forms on the faces, all but one from the potential. The two materials stay joined at the cell's second interface.", "lab_check": "This sort missed its lab check, of the sign of a guest's effect on adhesion. With the guest in the lowest form that counted on either face, r²SCAN (in some cases r²SCAN+rVV10) had the right sign in 12 of 13 cases where it lowers a measured adhesion, and in 6 of 11 where it raises one (3 of 11 before we found values on oxides' faces unsound, and stopped counting them). With the guest kept on the wire's face those were 9 of 13 and 9 of 11. Most of the measurements are loose, and a bare face can be far more reactive than a real one.", "doubts": ["Some of these results are doubtful; see the notes after them."], "with_the_guest_on_the_face_of_the_wire": {"form": "0.8 Å beyond the outermost plane of the face of Al3Sc, with one Sc site left empty 3.7 Å away", "r²SCAN": {"site_without_the_guest": {"neighbours": "9 Al at a mean 2.88 Å"}, "guest_off_that_site_A": 3.7, "guest_to_neighbours_A": {"Al": [2.33, 2.37, 2.37], "Sc": [3.17, 3.24, 3.25]}, "largest_move_of_the_host_A": 0.66, "change_in_work_function_eV": -0.06, "segregation_energy_eV": -2.27}, "change_in_work_of_separation_eV_per_guest": {"r²SCAN": -1.56, "PBEsol": -1.02, "RPBE": -1.22}, "at_this_coverage": {"r²SCAN": {"J_m2": -0.29, "percent_of_the_clean_work": -5.2}}, "agreement": "The methods agree on the sign. In r²SCAN, PBEsol and RPBE it lowers the work of this parting, which may not be the easiest. They span 0.54 eV, or 35% of the largest."}, "with_the_guest_on_the_face_of_the_other_material": "No form there counted, so there's no value, though that parting may be the easier one.", "notes_on_the_results": {"doubts": ["The clean Al3Sc parts more easily within itself, so this isn't where the joint would break, and its own atoms may also gain by staying on the other face.", "So its faces are metastable, and the value of a guest that disturbs them is unsure by up to about 1.4 eV."]}}, "structure": {"about": "The lowest form at the interface, relaxed in r²SCAN, in Å, from the guest outwards. The interface is normal to z.", "cell": [[8.669, 5.005, 0.0], [-8.669, 5.005, 0.0], [-2.89, 1.668, 22.965]], "atoms": "P 0.00 0.00 0.00; Al 1.47 0.85 1.79; Al 0.00 -1.70 1.79; Al -1.48 0.85 1.79; Al 2.80 0.01 -0.65; Al 1.41 2.41 -0.65; Al -1.42 2.41 -0.65; Al -1.39 -2.43 -0.65; Al 1.39 -2.43 -0.65; Al -2.80 0.01 -0.65; N 1.40 -0.81 2.91; N 0.00 1.62 2.91; N -1.41 -0.81 2.91; Al 0.00 1.61 -2.98; Al 1.40 -0.81 -2.98; Al -1.40 -0.81 -2.98; Sc 0.00 3.36 1.61; Sc 2.91 -1.68 1.61; Sc -2.91 -1.68 1.61; Ta 0.00 0.00 4.34; N 2.90 1.68 2.87; N 0.00 -3.36 2.87; N -2.91 1.68 2.87; Sc 2.91 1.68 -3.00; Sc -2.92 1.68 -3.00; Sc 0.00 -3.37 -3.00; Al 4.37 0.80 1.75; Al -2.89 3.39 1.74; Al -4.38 0.80 1.74; Al 4.31 2.49 -0.64; Al 0.00 -4.98 -0.63; Al 4.36 -2.52 -0.63; Ta 2.89 0.00 4.34; Ta 1.44 2.50 4.34; Ta 1.44 -2.50 4.34; Ta -1.45 2.50 4.34; Ta -1.45 -2.50 4.34; Ta -2.89 0.00 4.34; N 4.37 -0.81 2.95; N -1.48 4.19 2.95; N -4.37 -0.81 2.95; Al 1.45 4.16 -3.03; Al 4.33 -0.83 -3.03; Al 2.87 -3.35 -3.03; Al -4.34 -0.83 -3.03; Al 1.44 0.83 -5.38; Al -1.44 0.83 -5.38; Al 0.00 -1.67 -5.38; Sc 5.78 0.00 -0.68; Sc -5.78 0.00 -0.68; N 1.44 -0.84 5.79; N 0.00 1.67 5.79; N -1.45 -0.84 5.79; Al -5.79 -1.62 1.74; Sc 0.00 3.33 -5.39; Sc 2.89 -1.67 -5.39; Sc -2.90 -1.67 -5.39; Ta 0.00 5.00 4.34; Ta -4.33 -2.50 4.34; Ta -4.34 2.50 4.34; N 2.89 1.67 5.79; N 0.00 -3.34 5.79; N -2.89 1.67 5.79; N 5.78 1.63 2.95; N -5.78 1.63 2.95; Al 5.79 1.66 -3.03; Al 4.34 0.82 -5.39; Al -4.35 0.82 -5.40; Al 1.45 -4.18 -5.39; Ta 5.78 0.00 4.36; Ta 0.00 0.00 7.24; Ta -5.78 0.00 4.36; N 4.33 -0.84 5.80; N 1.44 4.17 5.80; N -1.44 4.17 5.80; N -2.89 -3.33 5.80; N -4.33 -0.84 5.80; Al 7.17 0.81 1.74; Al -7.18 0.81 1.74; Ta 1.44 2.50 7.24; Ta 2.89 0.00 7.24; Ta 1.44 -2.50 7.24; Ta -1.45 2.50 7.24; Ta -1.45 -2.50 7.24; Ta -2.89 0.00 7.24; N -7.19 -0.82 2.95; Sc 0.00 -0.01 -7.84; Al 7.21 -0.85 -3.03; Al 5.78 -1.66 -5.39; Al -5.78 -1.66 -5.39; Al -1.43 2.51 -7.72; Al 1.46 -2.50 -7.72; Al 1.42 2.51 -7.73; Al 2.89 -0.03 -7.73; Al -1.47 -2.49 -7.73; Al -2.89 -0.03 -7.73; N -5.78 1.67 5.80; Ta 4.33 2.50 7.24; Ta 0.00 5.00 7.24; Ta -4.34 2.50 7.24; N 1.44 -0.84 8.69; N 0.00 1.67 8.69; N -1.45 -0.84 8.69; Al 7.21 0.82 -5.40; Al 4.31 -2.49 -7.73; Al -4.32 -2.49 -7.73; Ta 5.78 0.00 7.25; Ta -5.78 0.00 7.25; N 2.89 1.67 8.68; N 0.00 -3.34 8.68; N -2.89 1.67 8.68; Sc 5.77 -0.01 -7.84; N 4.33 -0.84 8.69; N 1.44 4.17 8.69; N -1.45 4.17 8.69; Sc -5.78 -0.01 -7.84; N -4.34 -0.84 8.69; Ta 0.00 0.00 10.14; Al 0.00 1.63 -10.25; Al 1.41 -0.82 -10.25; Al -1.42 -0.82 -10.25; Ta 2.89 -0.01 10.14; Ta 1.44 2.50 10.14; Ta -1.44 2.50 10.14; Ta 1.45 -2.50 10.14; Ta -2.89 -0.01 10.14; Ta -1.45 -2.50 10.14; Sc 2.89 1.67 -10.01; Sc -2.89 1.67 -10.01; Sc 0.00 -3.34 -10.01; N 5.78 1.67 8.69; N -5.78 1.67 8.69; Al 4.36 -0.82 -10.25; Al 2.89 -3.37 -10.25; Al -4.37 -0.82 -10.25; Ta 0.00 5.00 10.14; Ta -4.33 -2.50 10.14; Ta -4.34 2.50 10.14; N 0.00 0.00 -11.46; Al 8.67 -0.03 -7.73; Ta 5.78 0.00 10.14; Ta -5.78 0.00 10.14; N 1.40 2.53 -11.39; N 2.89 -0.05 -11.39; N -1.41 2.53 -11.39; N 1.48 -2.48 -11.39; N -1.49 -2.48 -11.39; N -2.89 -0.05 -11.39; Al 5.77 1.63 -10.25; N 4.29 -2.48 -11.39; N -4.29 -2.48 -11.39; Al 7.19 -0.82 -10.25; Al -7.20 -0.82 -10.25; N 5.77 0.00 -11.46; N -5.78 0.00 -11.46; N 8.66 -0.05 -11.39"}, "run_times": ["relaxations with the learned potential PET-MAD, which propose the guest's sites, 3 runs (108 to 156 atoms): 86 to 173 s each on 16 vCPUs (AMD EPYC).", "r²SCAN relaxation, 13 runs (108 to 156 atoms): 79 to 834 s each on 8 vCPUs (AMD EPYC, AMD EPYC 9755, Intel Xeon).", "r²SCAN single point, with a search for lower electronic states, in the DFT code, 2 runs (108 atoms): 291 to 355 s each on 8 vCPUs (AMD EPYC, Intel Xeon).", "PBEsol stresses of the perfect crystal, for its lattice, in the DFT code (4 atoms): 5 s on 16 vCPUs (AMD EPYC).", "PBEsol single point, with a search for lower electronic states, in the DFT code, 2 runs (108 atoms): 114 to 137 s each on 8 vCPUs (AMD EPYC, Intel Xeon).", "RPBE stresses of the perfect crystal, for its lattice, in the DFT code (4 atoms): 5 s on 16 vCPUs (AMD EPYC).", "RPBE single point, with a search for lower electronic states, in the DFT code, 2 runs (108 atoms): 166 to 231 s each on 8 vCPUs (AMD EPYC, Intel Xeon).", "r²SCAN single point, with a search for lower electronic states, in the DFT code, 3 runs (156 atoms): 1,078 to 2,111 s each on 16 vCPUs (AMD EPYC, AMD EPYC 9755, Intel Xeon).", "PBEsol single point, with a search for lower electronic states, in the DFT code (156 atoms): 441 s on 16 vCPUs (AMD EPYC).", "PBEsol single point, with a search for lower electronic states, in the DFT code, 2 runs (156 atoms): 28 to 46 s each on one H200.", "RPBE single point, with a search for lower electronic states, in the DFT code (156 atoms): 1,274 s on 16 vCPUs (Intel Xeon).", "RPBE single point, with a search for lower electronic states, in the DFT code, 2 runs (156 atoms): 23 to 92 s each on one H200.", "r²SCAN single point, with a search for lower electronic states, in the DFT code (156 atoms): 187 s on one H200.", "r²SCAN single point, with a search for lower electronic states, in the DFT code, 2 runs (156 atoms): 186 to 215 s each on one H100.", "PBEsol single point, with a search for lower electronic states, in the DFT code, 2 runs (156 atoms): 52 to 57 s each on one H100.", "RPBE single point, with a search for lower electronic states, in the DFT code, 2 runs (156 atoms): 96 to 118 s each on one H100."]}